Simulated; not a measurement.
{"material": "amorphous SiO₂/largely crystalline HfO₂ with an oxide layer of 75% V and 25% Ge", "family": "dipole layers between amorphous silica and largely crystalline hafnia", "design": {"dopant": "Ge", "codopant": "V", "share": 75}, "added_cations_1e14_per_cm2": {"Ge": 1.81, "V": 5.44}, "method": "Learned potentials made this structure. NEP89 quenched the two films, and PET-MAD relaxed them, and then, with every mass set to 25 u, melted the middle of the stack at 5000 K, held it at 3200 K for 4.5 ps, cooled it to 1400 K in 9 ps and then to 100 K, and relaxed it. r²SCAN at 500 eV (PAW, Γ point, dipole correction) then relaxed it for up to 12 steps, towards 0.12 eV/Å. Atoms tagged 0 stayed where the potentials put them, and those tagged 2 moved as one body. The undoped stacks' and crystalline oxides' values were calculated beforehand in the DFT code, with the same PAW files. A threshold shift is the vacuum step of a blank, which is the same stack with a layer of HfO₂, less this stack's.", "check_against_measurements": "This method missed its check: for six elements, differences between mean shifts were 0.32 V off, where 0.25 was allowed and predicting no change gives 0.44. That supports a large change's direction, and not its size. The other quantities are unchecked. No measured shift was compared for Ge. No measured shift was compared for V.", "limits": "There is no silicon channel, gate metal or fixed charge, and the layer was put at the interface by hand. The potentials have no explicit long-range electrostatics. PET-MAD's energies favour large dipoles more than r²SCAN's do, so it probably exaggerates differences between layers. The slab's free faces can set its gap. The melt's height is fixed by an assumed volume for each oxide, which the added thickness mostly repeats.", "note": "This is one small glass. Its step scatters from glass to glass by 0.6 to 1.2 V, depending on the layer, so only the mean of many is a prediction. A state's shares are as the DFT code divides it among the atoms, and another division would give other shares.", "zero_of_the_shifts": "The blank only adds HfO₂ to HfO₂, which should shift nothing, yet its vacuum step lies 0.26 ± 0.05 V from that of the stack with no layer, for an unknown cause. So the zero of these shifts is unsure by about that much, and those from the blank were mostly more negative than the measured ones.", "threshold_shift_of_all_cells_V": {"mean": -0.283, "standard_error": 0.065, "cells": 126, "mean_from_the_stack_with_no_layer": -0.012}, "r2SCAN": {"vacuum_step_hafnia_less_silica_eV": -1.691, "slab_gap_eV": 2.467, "highest_filled_state_shares": {"Si": 0.0, "O": 0.95, "Hf": 0.05, "V": 0.0, "Ge": 0.0}, "lowest_empty_state_shares": {"Si": 0.0, "O": 0.23, "Hf": 0.01, "V": 0.75, "Ge": 0.01}, "threshold_shift_V": -0.71, "largest_force_left_eV_per_angstrom": 0.305, "dopants": {"Ge": {"effective_coordination_number": 3.96, "oxygen_bond_angstrom": 1.752, "share_of_its_oxygens_on_Si": 0.25, "share_of_its_oxygens_on_Hf": 0.25}, "V": {"effective_coordination_number": 3.64, "oxygen_bond_angstrom": 1.708, "share_of_its_oxygens_on_Si": 0.27, "share_of_its_oxygens_on_Hf": 0.27}}, "Si_O_Si_bridges": 44, "oxygens_on_one_Si": 8, "O_O_bonds": 0}, "structure_from_the_learned_potentials": {"cell_angstrom": [10.5, 10.5, 30.0], "elements": "Si O O O O O Si Si Si O O Si O O O O Si O Si O O Si Si O O O Si O O Si O O Si Si O Si O Si O O Si Si Si O O O O O Si O O O O O O O O O Si O O O Si O Si O Si O O O Si O Hf Hf Hf O O O O O O O O O O O O Hf Hf Hf O O Hf Hf Hf O Hf Hf O Hf Hf O O O O O Hf O O O Hf Hf O Hf O O O Hf O Hf O O O O O O O O Hf O O O O O O Hf Hf Hf O Hf O O O O V O V V O O Ge O O O V O O O O V O O Ge O O O O O O V O", "tags": "111000101110100101011000000101000111100011001001010100101011011010010101222211222112211111121122212121211122111121112212211112222212212122211122111111111111111111111111111", "positions_angstrom": [[7.836, 5.939, 11.291], [8.795, 5.416, 10.072], [4.139, 9.814, 10.007], [1.648, 9.165, 5.746], [3.771, 7.743, 5.368], [7.476, 1.032, 6.009], [2.453, 2.23, 12.018], [8.667, 5.42, 8.422], [8.755, 6.41, 13.937], [1.429, 1.019, 12.28], [5.642, 3.247, 11.462], [5.131, 8.196, 6.155], [10.446, 8.093, 10.826], [7.151, 5.95, 8.302], [3.136, 3.356, 7.311], [6.263, 5.649, 11.03], [9.757, 3.975, 6.399], [8.32, 5.369, 12.742], [4.71, 3.02, 7.283], [3.446, 1.997, 10.754], [1.868, 4.472, 9.376], [0.182, 9.459, 6.362], [2.316, 7.725, 6.064], [6.136, 0.165, 8.031], [9.752, 8.157, 6.024], [8.655, 4.036, 7.588], [6.038, 0.501, 6.471], [2.395, 8.629, 11.983], [9.465, 2.635, 5.594], [2.104, 4.813, 10.944], [4.958, 1.707, 6.345], [1.26, 6.576, 5.645], [10.224, 6.617, 6.209], [3.763, 8.619, 11.095], [3.366, 2.476, 13.316], [5.009, 2.271, 10.367], [10.126, 7.147, 13.457], [5.891, 5.716, 7.313], [1.317, 1.88, 8.613], [0.708, 3.971, 7.117], [5.676, 10.217, 9.512], [5.171, 4.742, 11.781], [0.189, 0.71, 8.771], [9.818, 6.382, 7.781], [7.816, 7.531, 11.61], [0.458, 9.828, 7.938], [9.933, 0.17, 5.646], [5.953, 0.989, 10.464], [9.016, 1.282, 6.362], [1.531, 3.528, 11.742], [6.062, 6.858, 6.139], [10.37, 0.412, 10.301], [9.345, 1.273, 7.983], [4.539, 5.926, 8.205], [3.566, 7.386, 10.054], [2.402, 7.455, 7.674], [3.184, 8.827, 16.438], [9.585, 5.311, 5.471], [10.435, 0.588, 11.897], [3.689, 4.965, 11.216], [4.741, 8.423, 7.726], [6.689, 9.083, 10.029], [8.571, 0.047, 13.262], [5.104, 2.772, 8.827], [6.714, 8.704, 11.609], [5.697, 9.625, 5.648], [1.774, 3.389, 8.182], [1.341, 6.106, 11.507], [5.662, 4.224, 6.713], [6.563, 7.574, 17.232], [3.788, 7.325, 8.481], [7.278, 9.846, 12.609], [4.477, 4.5, 24.192], [7.977, 9.752, 24.211], [6.227, 1.835, 23.096], [7.977, 0.72, 22.818], [4.49, 2.015, 19.083], [0.832, 9.943, 15.603], [6.229, 8.458, 24.58], [4.478, 3.247, 22.608], [7.981, 8.502, 22.625], [4.376, 7.386, 18.947], [4.572, 10.064, 18.444], [6.225, 5.647, 24.625], [6.224, 0.401, 24.632], [2.711, 2.123, 20.953], [6.262, 2.131, 20.95], [2.758, 6.05, 19.419], [4.511, 8.7, 20.468], [6.083, 6.206, 18.9], [6.17, 7.325, 20.851], [4.477, 0.719, 22.81], [9.94, 6.091, 19.287], [1.032, 3.478, 20.49], [4.477, 9.754, 24.207], [0.977, 0.721, 22.811], [0.977, 4.501, 24.198], [8.009, 3.378, 20.557], [4.48, 8.499, 22.624], [6.314, 0.835, 19.113], [7.976, 4.5, 24.196], [0.985, 2.096, 19.034], [2.727, 0.404, 24.628], [6.477, 4.621, 20.199], [8.013, 2.119, 19.022], [2.809, 4.612, 20.844], [2.729, 7.09, 23.105], [9.724, 3.208, 24.571], [9.753, 2.067, 20.978], [5.546, 9.234, 15.549], [4.567, 3.503, 20.426], [0.976, 8.755, 20.484], [9.73, 8.46, 24.581], [7.98, 8.623, 20.455], [9.673, 4.598, 20.611], [1.037, 7.362, 19.004], [7.978, 5.975, 22.812], [9.726, 1.838, 23.1], [2.735, 7.352, 20.992], [9.729, 7.091, 23.106], [2.729, 5.648, 24.625], [6.155, 9.865, 20.57], [8.046, 10.039, 18.988], [9.81, 7.334, 20.966], [9.719, 9.815, 20.808], [2.728, 3.208, 24.563], [0.973, 3.248, 22.614], [9.728, 0.403, 24.632], [2.727, 1.837, 23.094], [7.977, 3.248, 22.611], [9.231, 4.679, 17.881], [9.727, 5.648, 24.626], [0.979, 5.973, 22.812], [1.148, 4.879, 18.983], [0.978, 8.498, 22.624], [9.71, 0.764, 19.348], [0.977, 9.755, 24.207], [6.228, 7.09, 23.104], [6.226, 3.206, 24.565], [2.681, 0.89, 19.281], [4.389, 4.909, 18.89], [8.149, 2.912, 15.886], [4.479, 5.973, 22.807], [2.727, 8.46, 24.578], [8.237, 4.517, 16.555], [9.686, 0.979, 17.135], [0.764, 7.663, 12.081], [4.16, 10.034, 16.639], [8.955, 5.519, 15.301], [2.681, 5.654, 14.118], [3.153, 2.218, 15.025], [2.815, 9.862, 20.598], [0.896, 10.13, 18.929], [5.205, 4.949, 13.392], [0.939, 0.719, 16.495], [2.573, 0.682, 17.24], [6.761, 5.01, 17.178], [7.492, 7.381, 14.458], [4.806, 6.576, 15.544], [6.168, 7.685, 15.647], [6.619, 0.854, 17.076], [8.316, 0.266, 14.827], [8.097, 1.2, 16.283], [5.134, 8.411, 12.006], [8.085, 6.991, 19.138], [4.124, 0.823, 15.353], [9.112, 1.402, 12.46], [10.006, 9.768, 12.809], [3.816, 3.719, 15.679], [4.067, 5.196, 14.708], [1.414, 2.037, 15.397]]}, "structure_after_r2SCAN": {"cell_angstrom": [10.5, 10.5, 30.0], "elements": "Si O O O O O Si Si Si O O Si O O O O Si O Si O O Si Si O O O Si O O Si O O Si Si O Si O Si O O Si Si Si O O O O O Si O O O O O O O O O Si O O O Si O Si O Si O O O Si O Hf Hf Hf O O O O O O O O O O O O Hf Hf Hf O O Hf Hf Hf O Hf Hf O Hf Hf O O O O O Hf O O O Hf Hf O Hf O O O Hf O Hf O O O O O O O O Hf O O O O O O Hf Hf Hf O Hf O O O O V O V V O O Ge O O O V O O O O V O O Ge O O O O O O V O", "tags": "111000101110100101011000000101000111100011001001010100101011011010010101222211222112211111121122212121211122111121112212211112222212212122211122111111111111111111111111111", "positions_angstrom": [[8.07, 5.913, 11.295], [8.914, 5.357, 10.029], [4.403, 9.812, 10.104], [1.648, 9.165, 5.746], [3.771, 7.743, 5.368], [7.476, 1.032, 6.009], [2.766, 2.115, 12.113], [8.667, 5.42, 8.422], [9.26, 6.155, 13.88], [1.661, 0.959, 12.241], [5.853, 3.268, 11.426], [5.131, 8.196, 6.155], [10.829, 7.978, 10.73], [7.151, 5.95, 8.302], [3.136, 3.356, 7.311], [6.483, 5.693, 11.094], [9.757, 3.975, 6.399], [8.684, 5.258, 12.647], [4.71, 3.02, 7.283], [3.656, 1.94, 10.777], [1.887, 4.365, 9.475], [0.182, 9.459, 6.362], [2.316, 7.725, 6.064], [6.136, 0.165, 8.031], [9.752, 8.157, 6.024], [8.655, 4.036, 7.588], [6.038, 0.501, 6.471], [2.692, 8.617, 12.071], [9.465, 2.635, 5.594], [2.341, 4.73, 10.992], [4.958, 1.707, 6.345], [1.26, 6.576, 5.645], [10.224, 6.617, 6.209], [4.03, 8.59, 11.137], [3.79, 2.096, 13.345], [5.187, 2.28, 10.356], [10.523, 7.039, 13.426], [5.891, 5.716, 7.313], [1.317, 1.88, 8.613], [0.708, 3.971, 7.117], [5.899, 10.242, 9.559], [5.363, 4.756, 11.738], [0.189, 0.71, 8.771], [9.818, 6.382, 7.781], [8.115, 7.502, 11.583], [0.458, 9.828, 7.938], [9.933, 0.17, 5.646], [6.204, 1.053, 10.437], [9.016, 1.282, 6.362], [1.951, 3.509, 11.985], [6.062, 6.858, 6.139], [10.446, 0.409, 10.313], [9.345, 1.273, 7.983], [4.539, 5.926, 8.205], [3.664, 7.432, 10.058], [2.402, 7.455, 7.674], [4.14, 8.484, 16.647], [9.585, 5.311, 5.471], [10.678, 0.506, 11.891], [3.938, 4.954, 11.042], [4.741, 8.423, 7.726], [6.984, 9.17, 10.081], [8.971, -0.19, 13.349], [5.104, 2.772, 8.827], [7.008, 8.673, 11.632], [5.697, 9.625, 5.648], [1.774, 3.389, 8.182], [1.688, 6.052, 11.622], [5.662, 4.224, 6.713], [7.58, 7.091, 17.302], [3.788, 7.325, 8.481], [7.599, 9.707, 12.748], [5.586, 4.118, 24.29], [9.086, 9.371, 24.308], [7.336, 1.454, 23.193], [9.086, 0.339, 22.916], [5.565, 1.661, 19.198], [1.847, 9.486, 15.807], [7.338, 8.076, 24.677], [5.587, 2.865, 22.705], [9.09, 8.12, 22.722], [5.482, 7.012, 19.062], [5.587, 9.725, 18.559], [7.334, 5.266, 24.722], [7.333, 0.02, 24.729], [3.795, 1.757, 21.048], [7.349, 1.738, 21.053], [3.857, 5.668, 19.522], [5.582, 8.324, 20.576], [7.175, 5.817, 19.04], [7.272, 6.945, 20.959], [5.586, 0.338, 22.908], [11.052, 5.741, 19.292], [2.103, 3.105, 20.578], [5.585, 9.373, 24.305], [2.086, 0.339, 22.908], [2.086, 4.12, 24.295], [9.08, 2.993, 20.669], [5.588, 8.118, 22.721], [7.366, 0.461, 19.245], [9.084, 4.118, 24.293], [2.044, 1.723, 19.133], [3.836, 0.022, 24.726], [7.547, 4.241, 20.355], [9.097, 1.748, 19.13], [3.893, 4.243, 20.954], [3.838, 6.708, 23.202], [10.832, 2.826, 24.668], [10.841, 1.703, 21.086], [6.473, 8.934, 15.791], [5.647, 3.134, 20.541], [2.065, 8.379, 20.566], [10.839, 8.079, 24.678], [9.073, 8.226, 20.557], [10.712, 4.213, 20.558], [2.155, 7.002, 19.08], [9.086, 5.594, 22.91], [10.835, 1.457, 23.197], [3.83, 6.978, 21.09], [10.837, 6.71, 23.203], [3.838, 5.267, 24.723], [7.219, 9.476, 20.679], [9.103, 9.655, 19.116], [10.924, 6.952, 21.037], [10.821, 9.442, 20.908], [3.837, 2.827, 24.66], [2.081, 2.866, 22.711], [10.837, 0.022, 24.73], [3.836, 1.456, 23.191], [9.085, 2.867, 22.708], [10.512, 4.616, 17.616], [10.836, 5.267, 24.723], [2.088, 5.591, 22.909], [2.252, 4.501, 19.089], [2.086, 8.117, 22.721], [10.763, 0.385, 19.465], [2.086, 9.373, 24.304], [7.337, 6.709, 23.201], [7.335, 2.824, 24.662], [3.774, 0.53, 19.386], [5.483, 4.524, 19.004], [9.308, 2.53, 16.015], [5.587, 5.592, 22.904], [3.836, 8.079, 24.675], [9.293, 4.188, 16.558], [10.632, 0.501, 17.25], [1.092, 7.644, 12.051], [5.082, 9.732, 16.757], [9.562, 5.145, 15.119], [3.095, 5.452, 14.829], [3.916, 1.798, 15.053], [3.878, 9.49, 20.686], [1.949, 9.763, 18.959], [5.309, 4.96, 13.341], [1.905, 0.252, 16.719], [3.618, 0.396, 17.352], [7.899, 4.523, 17.41], [8.039, 7.087, 14.483], [5.572, 6.174, 15.808], [6.918, 7.308, 15.82], [7.6, 0.564, 17.226], [9.033, -0.127, 14.945], [9.07, 0.834, 16.404], [5.429, 8.326, 11.985], [9.169, 6.615, 19.234], [4.959, 0.441, 15.318], [9.407, 1.237, 12.628], [10.357, 9.587, 12.698], [4.609, 3.325, 15.632], [4.589, 4.954, 14.937], [2.235, 1.592, 15.604]]}, "run_times": ["melt and quench of 2 cells with the learned potential PET-MAD, 64 runs (171 atoms): 2,425 to 5,981 s each on 4 vCPUs (AMD EPYC, Intel Xeon).", "r²SCAN relaxation, 128 runs (171 atoms): 120 to 1,253 s each on 16 vCPUs (AMD EPYC, Intel Xeon).", "HSE06 single point, 4 runs (171 atoms): 640 to 1,909 s each on 16 vCPUs (AMD EPYC, Intel Xeon)."]}